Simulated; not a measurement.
{"material": "amorphous SiO₂/largely crystalline HfO₂ with an oxide layer of Tl", "family": "dipole layers between amorphous silica and largely crystalline hafnia", "design": {"dopant": "Tl", "codopant": null, "share": 50}, "added_cations_1e14_per_cm2": {"Tl": 7.26}, "method": "Learned potentials made this structure. NEP89 quenched the two films, and PET-MAD relaxed them, and then, with every mass set to 25 u, melted the middle of the stack at 5000 K, held it at 3200 K for 4.5 ps, cooled it to 1400 K in 9 ps and then to 100 K, and relaxed it. r²SCAN at 500 eV (PAW, Γ point, dipole correction) then relaxed it for up to 12 steps, towards 0.12 eV/Å. Atoms tagged 0 stayed where the potentials put them, and those tagged 2 moved as one body. The undoped stacks' and crystalline oxides' values were calculated beforehand in the DFT code, with the same PAW files. A threshold shift is the vacuum step of a blank, which is the same stack with a layer of HfO₂, less this stack's.", "check_against_measurements": "This method missed its check: for six elements, differences between mean shifts were 0.32 V off, where 0.25 was allowed and predicting no change gives 0.44. That supports a large change's direction, and not its size. The other quantities are unchecked. No measured shift was compared for Tl.", "limits": "There is no silicon channel, gate metal or fixed charge, and the layer was put at the interface by hand. The potentials have no explicit long-range electrostatics. PET-MAD's energies favour large dipoles more than r²SCAN's do, so it probably exaggerates differences between layers. The slab's free faces can set its gap. The melt's height is fixed by an assumed volume for each oxide, which the added thickness mostly repeats.", "note": "This is one small glass. Its step scatters from glass to glass by 0.6 to 1.2 V, depending on the layer, so only the mean of many is a prediction. A state's shares are as the DFT code divides it among the atoms, and another division would give other shares.", "zero_of_the_shifts": "The blank only adds HfO₂ to HfO₂, which should shift nothing, yet its vacuum step lies 0.26 ± 0.05 V from that of the stack with no layer, for an unknown cause. So the zero of these shifts is unsure by about that much, and those from the blank were mostly more negative than the measured ones.", "threshold_shift_of_all_cells_V": {"mean": -1.111, "standard_error": 0.082, "cells": 122, "mean_from_the_stack_with_no_layer": -0.859}, "r2SCAN": {"vacuum_step_hafnia_less_silica_eV": -1.836, "slab_gap_eV": 2.968, "highest_filled_state_shares": {"Si": 0.02, "O": 0.54, "Hf": 0.01, "Tl": 0.42}, "lowest_empty_state_shares": {"Si": 0.01, "O": 0.29, "Hf": 0.03, "Tl": 0.68}, "threshold_shift_V": 0.041, "largest_force_left_eV_per_angstrom": 0.085, "dopants": {"Tl": {"effective_coordination_number": 3.27, "oxygen_bond_angstrom": 2.614, "share_of_its_oxygens_on_Si": 0.53, "share_of_its_oxygens_on_Hf": 0.58}}, "Si_O_Si_bridges": 45, "oxygens_on_one_Si": 7, "O_O_bonds": 0}, "structure_from_the_learned_potentials": {"cell_angstrom": [10.5, 10.5, 29.0], "elements": "Si O O Si O O Si O O O O O O O O O O O Si Si O Si O O O O Si Si O O Si O O Si Si O Si O Si Si O O O O Si Si O O O O O O O Si Si O O O Si Si Si O O Si O O O Si O O O Si O O O O Hf O O O O Hf O O O O Hf O O O O O O Hf O Hf O O Hf O O O O Hf Hf Hf Hf Hf O Hf Hf Hf Hf O Hf Hf Hf O Hf O O O O Hf O Hf O O O O O O O O O O Hf O O Hf O Hf O O O Tl Tl O Tl Tl O Tl O Tl Tl Tl", "tags": "001001101000110110010000100110111011001001111000011011011100100101110101111211211112112222121222212212221121211121221122111221112212122211222112111111111111", "positions_angstrom": [[9.808, 4.388, 6.032], [6.827, 3.411, 7.826], [9.453, 6.171, 11.784], [0.954, 9.727, 6.479], [6.502, 7.398, 5.483], [4.958, 6.725, 9.856], [2.986, 4.508, 9.211], [2.878, 5.903, 8.388], [8.793, 7.632, 9.795], [0.759, 0.532, 5.493], [5.803, 4.938, 6.035], [9.678, 7.114, 7.487], [5.387, 5.668, 12.241], [3.698, 1.745, 11.533], [9.866, 4.404, 7.646], [2.991, 8.303, 9.241], [9.797, 10.266, 12.057], [4.779, 7.23, 7.32], [6.358, 0.833, 6.467], [10.473, 0.198, 10.671], [8.28, 4.0, 5.637], [10.03, 7.358, 5.924], [0.396, 3.266, 5.539], [7.738, 0.859, 7.366], [6.388, 4.412, 10.183], [0.888, 8.255, 5.798], [6.811, 3.658, 6.229], [10.139, 6.946, 10.551], [2.829, 9.878, 11.459], [4.859, 0.7, 7.183], [0.06, 4.401, 9.129], [3.283, 7.439, 11.706], [5.719, 3.011, 12.336], [3.263, 0.778, 7.618], [5.819, 3.351, 9.089], [3.318, 4.891, 10.778], [3.914, 7.117, 8.663], [10.159, 9.804, 7.501], [5.34, 1.676, 11.434], [6.037, 6.415, 6.678], [4.265, 3.652, 8.644], [10.336, 4.128, 13.195], [5.836, 1.931, 9.897], [1.561, 3.743, 9.085], [4.2, 6.214, 11.218], [0.844, 1.93, 6.344], [7.196, 6.24, 7.837], [6.655, 10.052, 5.486], [10.175, 5.834, 5.357], [1.093, 1.414, 10.949], [0.307, 5.954, 9.492], [2.39, 1.992, 6.907], [0.868, 7.708, 11.231], [2.601, 0.849, 10.718], [7.415, 8.677, 5.88], [0.989, 9.663, 9.907], [9.714, 3.881, 10.462], [3.172, 0.899, 9.212], [9.21, 0.554, 8.013], [8.287, 7.394, 8.255], [4.554, 0.043, 16.29], [6.299, 2.237, 5.622], [8.869, 8.301, 5.236], [2.146, 8.579, 10.636], [10.222, 1.77, 7.544], [7.842, 4.358, 12.411], [5.974, 0.402, 12.139], [6.355, 4.409, 11.799], [7.6, 8.695, 7.523], [9.225, 0.54, 9.633], [2.43, 9.941, 7.147], [9.407, 4.552, 11.96], [6.143, 0.114, 20.07], [2.574, 8.047, 19.904], [3.779, 3.04, 18.576], [6.16, 8.994, 23.753], [9.82, 4.295, 18.303], [6.264, 7.948, 19.721], [2.661, 8.997, 23.755], [6.336, 2.654, 19.38], [9.605, 7.947, 19.902], [9.622, 9.352, 18.495], [8.104, 5.398, 18.029], [4.406, 6.592, 21.75], [9.688, 5.403, 20.124], [4.346, 8.5, 18.291], [4.404, 2.594, 23.327], [9.658, 6.555, 23.712], [0.908, 9.316, 21.941], [2.658, 3.742, 23.764], [4.168, 5.835, 17.883], [6.156, 1.301, 23.697], [1.145, 3.176, 18.629], [2.658, 10.431, 22.221], [0.9, 1.346, 21.742], [6.16, 10.432, 22.224], [4.404, 1.341, 21.741], [2.625, 5.464, 20.032], [9.659, 10.436, 22.227], [9.66, 8.999, 23.759], [0.801, 5.676, 18.051], [4.409, 9.314, 21.936], [7.908, 1.345, 21.745], [4.41, 7.848, 23.331], [0.735, 1.53, 19.598], [7.821, 1.42, 19.674], [0.906, 2.594, 23.331], [2.592, 4.526, 18.017], [6.153, 3.742, 23.754], [0.906, 6.878, 19.672], [7.843, 6.648, 19.612], [0.57, 3.595, 15.012], [7.911, 7.848, 23.332], [4.75, 1.168, 15.171], [6.156, 5.182, 22.23], [2.657, 5.183, 22.237], [4.428, 6.865, 19.623], [0.856, 8.296, 18.022], [0.909, 7.85, 23.336], [9.656, 1.303, 23.702], [1.022, 1.799, 14.751], [2.67, 0.479, 19.884], [5.779, 9.444, 16.218], [9.658, 5.185, 22.238], [7.911, 6.594, 21.749], [2.496, 9.468, 18.366], [9.643, 0.152, 20.131], [4.838, 0.563, 17.867], [7.909, 4.068, 21.944], [7.912, 9.317, 21.939], [9.378, 2.624, 19.394], [2.658, 6.555, 23.708], [7.97, 0.181, 18.098], [2.654, 1.3, 23.692], [0.907, 4.069, 21.949], [6.161, 6.552, 23.702], [6.285, 9.348, 18.251], [3.065, 9.876, 16.403], [4.404, 4.065, 21.939], [7.906, 2.596, 23.331], [9.656, 3.745, 23.764], [4.604, 1.627, 19.584], [8.018, 8.142, 17.865], [0.904, 6.596, 21.754], [0.712, 0.26, 18.101], [3.461, 2.901, 14.052], [6.019, 3.985, 17.279], [2.144, 4.364, 16.042], [7.067, 1.222, 14.43], [4.478, 9.2, 13.224], [9.659, 3.808, 16.355], [7.784, 9.009, 12.075], [6.122, 5.525, 20.119], [3.647, 7.173, 15.815], [0.343, 10.129, 14.43], [8.346, 6.556, 15.868]]}, "structure_after_r2SCAN": {"cell_angstrom": [10.5, 10.5, 29.0], "elements": "Si O O Si O O Si O O O O O O O O O O O Si Si O Si O O O O Si Si O O Si O O Si Si O Si O Si Si O O O O Si Si O O O O O O O Si Si O O O Si Si Si O O Si O O O Si O O O Si O O O O Hf O O O O Hf O O O O Hf O O O O O O Hf O Hf O O Hf O O O O Hf Hf Hf Hf Hf O Hf Hf Hf Hf O Hf Hf Hf O Hf O O O O Hf O Hf O O O O O O O O O O Hf O O Hf O Hf O O O Tl Tl O Tl Tl O Tl O Tl Tl Tl", "tags": "001001101000110110010000100110111011001001111000011011011100100101110101111211211112112222121222212212221121211121221122111221112212122211222112111111111111", "positions_angstrom": [[9.808, 4.388, 6.032], [6.827, 3.411, 7.826], [9.422, 6.142, 11.765], [0.954, 9.727, 6.479], [6.502, 7.398, 5.483], [4.931, 6.742, 9.876], [2.977, 4.499, 9.198], [2.878, 5.903, 8.388], [8.782, 7.629, 9.79], [0.759, 0.532, 5.493], [5.803, 4.938, 6.035], [9.678, 7.114, 7.487], [5.324, 5.73, 12.26], [3.647, 1.742, 11.499], [9.866, 4.404, 7.646], [2.967, 8.291, 9.233], [9.784, 10.261, 12.048], [4.779, 7.23, 7.32], [6.358, 0.833, 6.467], [10.467, 0.208, 10.679], [8.28, 4.0, 5.637], [10.03, 7.358, 5.924], [0.396, 3.266, 5.539], [7.738, 0.859, 7.366], [6.325, 4.452, 10.18], [0.888, 8.255, 5.798], [6.811, 3.658, 6.229], [10.113, 6.942, 10.552], [2.843, 9.854, 11.45], [4.859, 0.7, 7.183], [0.05, 4.407, 9.114], [3.172, 7.405, 11.674], [5.55, 3.102, 12.357], [3.263, 0.778, 7.618], [5.816, 3.358, 9.092], [3.305, 4.873, 10.77], [3.914, 7.117, 8.663], [10.159, 9.804, 7.501], [5.285, 1.732, 11.467], [6.037, 6.415, 6.678], [4.265, 3.652, 8.644], [10.199, 3.978, 13.033], [5.839, 1.961, 9.941], [1.547, 3.741, 9.082], [4.141, 6.218, 11.212], [0.844, 1.93, 6.344], [7.196, 6.24, 7.837], [6.655, 10.052, 5.486], [10.175, 5.834, 5.357], [1.088, 1.42, 10.958], [0.313, 5.949, 9.512], [2.39, 1.992, 6.907], [0.8, 7.758, 11.227], [2.575, 0.804, 10.694], [7.415, 8.677, 5.88], [1.011, 9.704, 9.906], [9.606, 3.878, 10.365], [3.18, 0.886, 9.205], [9.21, 0.554, 8.013], [8.287, 7.394, 8.255], [3.498, -0.032, 16.014], [6.299, 2.237, 5.622], [8.869, 8.301, 5.236], [2.132, 8.564, 10.642], [10.222, 1.77, 7.544], [7.744, 4.376, 12.369], [5.944, 0.509, 12.23], [6.25, 4.452, 11.793], [7.6, 8.695, 7.523], [9.221, 0.536, 9.63], [2.43, 9.941, 7.147], [9.285, 4.528, 11.852], [5.076, 0.08, 19.806], [1.471, 8.034, 19.654], [2.743, 3.034, 18.394], [5.076, 8.973, 23.487], [8.784, 4.263, 18.021], [5.21, 7.921, 19.482], [1.578, 8.976, 23.489], [5.273, 2.607, 19.114], [8.52, 7.923, 19.649], [8.538, 9.31, 18.228], [7.059, 5.34, 17.744], [3.323, 6.571, 21.484], [8.615, 5.371, 19.851], [3.274, 8.534, 18.114], [3.321, 2.573, 23.061], [8.574, 6.534, 23.446], [-0.176, 9.295, 21.676], [1.574, 3.721, 23.498], [3.133, 5.868, 17.663], [5.072, 1.28, 23.432], [0.112, 3.149, 18.387], [1.575, 10.41, 21.955], [-0.183, 1.325, 21.476], [5.076, 10.411, 21.959], [3.32, 1.32, 21.475], [1.55, 5.459, 19.801], [8.576, 10.415, 21.962], [8.576, 8.978, 23.493], [-0.238, 5.648, 17.793], [3.326, 9.293, 21.67], [6.825, 1.324, 21.479], [3.326, 7.827, 23.065], [-0.338, 1.494, 19.321], [6.759, 1.392, 19.408], [-0.178, 2.573, 23.066], [1.584, 4.528, 17.864], [5.069, 3.722, 23.488], [-0.187, 6.859, 19.408], [6.773, 6.598, 19.33], [-0.148, 3.482, 14.949], [6.827, 7.827, 23.066], [3.792, 0.994, 14.83], [5.073, 5.161, 21.964], [1.573, 5.162, 21.971], [3.366, 6.89, 19.388], [-0.231, 8.263, 17.765], [-0.175, 7.829, 23.07], [8.573, 1.282, 23.436], [0.374, 1.692, 14.827], [1.595, 0.449, 19.609], [4.698, 9.329, 16.014], [8.575, 5.164, 21.972], [6.828, 6.573, 21.483], [1.411, 9.433, 18.11], [8.565, 0.119, 19.863], [3.772, 0.561, 17.563], [6.825, 4.047, 21.678], [6.829, 9.296, 21.673], [8.314, 2.577, 19.07], [1.575, 6.534, 23.442], [6.893, 0.157, 17.826], [1.57, 1.28, 23.426], [-0.176, 4.048, 21.684], [5.078, 6.531, 23.436], [5.224, 9.312, 18.009], [2.006, 9.796, 16.135], [3.32, 4.044, 21.673], [6.823, 2.575, 23.065], [8.572, 3.724, 23.498], [3.544, 1.568, 19.318], [6.942, 8.092, 17.619], [-0.179, 6.576, 21.488], [-0.372, 0.234, 17.828], [2.748, 2.906, 13.684], [4.932, 4.006, 17.076], [1.346, 4.4, 15.866], [6.308, 1.343, 14.673], [4.586, 9.071, 13.173], [8.753, 3.793, 16.068], [7.732, 9.127, 11.932], [5.055, 5.496, 19.845], [2.685, 7.032, 15.456], [-0.349, 10.085, 14.59], [7.417, 6.48, 15.57]]}, "run_times": ["melt and quench of 2 cells with the learned potential PET-MAD, 64 runs (156 atoms): 1,839 to 5,260 s each on 4 vCPUs (AMD EPYC, Intel Xeon).", "r²SCAN relaxation, 122 runs (156 atoms): 89 to 1,435 s each on 16 vCPUs (AMD EPYC, Intel Xeon).", "HSE06 single point, 4 runs (156 atoms): 441 to 870 s each on 16 vCPUs (AMD EPYC, Intel Xeon)."]}